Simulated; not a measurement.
{"formula": "CuZnAuF6", "space_group": "C2/c", "property": "magnetic ground state among collinear orders", "method": {"name": "r²SCAN", "program": "dft", "known_error": "On insulators without a U in our tests, it told rightly whether a magnet has a net moment or is an antiferromagnet in 124 of 135, missed measured ordered moments by 0.4 μB on average, and gave an order to 9 of 22 that really have none. Its competing phases and elements may have used any of our builds. Put on one zero, their energies agreed within 0.13 meV per atom in nine of ten, but about one magnetic run in fifty ended in another state."}, "notes": ["The moments are spins alone, and a site's is that within a sphere whose radius is about 0.4 of its atom's shortest bond.", "A label such as F3 counts that element's sites, in the structure's order.", "The values with spin–orbit coupling rest on a further run, with no atom moved and the spins started along c. All the others leave it out."], "caution": "Some of these results are doubtful; see the notes after them.", "values": {"magnetic_order": "antiferromagnetic", "kind_of_order_is_decided_in_this_method": true, "net_moment_μB_per_formula_unit": 0.0, "site_moments_μB": {"Cu": [0.74, -0.74], "Au": [0.55, -0.55], "F3": [0.03, -0.03], "F2": [0.06, -0.06], "F1": [0.07, -0.07]}, "with_spin_orbit": {"sizes_of_spin_moments_μB": {"Cu": 0.74, "Au": 0.52}}, "without_it_on_the_same_k_points": {"sizes_of_spin_moments_μB": {"Cu": 0.74, "Au": 0.55}}, "list_of_orders_from_another_structure_or_filling": [{"order": "parallel spins (0.9 μB on Cu)", "energy_meV_per_magnetic_atom": 0}, {"order": "the ground state's order (spins opposed in 1/3 of the Au–Cu pairs at 3.89 Å and 2/3 of the Cu–Cu pairs at 5.76 Å)", "energy_meV_per_magnetic_atom": 13.1}, {"order": "spins opposed in all of the Cu–Cu pairs at 5.76 Å (0.9 μB on Cu and no moment on Au)", "energy_meV_per_magnetic_atom": 14.4}]}, "structure": {"cell": {"a": 5.656, "b": 8.712, "c": 9.724, "beta": 95.74}, "sites": [["Cu", "4e", 0, 0.3284, 0.25], ["Zn", "4e", 0, 0.6639, 0.25], ["Au", "4a", 0, 0, 0], ["F", "8f", 0.1078, 0.4883, 0.1415], ["F", "8f", 0.1301, 0.1796, 0.6275], ["F", "8f", 0.1527, 0.1737, 0.1471]], "relaxed_in": "r²SCAN", "starting_structure": "a calculated one from the Alexandria database"}, "ground_state": {"method": "r²SCAN", "program": "dft", "energy_above_hull_meV_per_atom": 81}, "notes_on_the_results": {"notes": ["By their coarse meshes of k-points, the list's energies can be several meV off.", "The runs in the list of orders had another structure, spin state or filling of the orbitals than the ground state, so their energies don't measure the coupling of its spins.", "The crystal's relaxation began in space group P-31c with 18 atoms in the primitive cell, and didn't keep that symmetry.", "Spins are opposed in all of the Au–Cu pairs at 3.75 Å and in none at 3.84 Å. The spins form alternating (1 0 −2) layers, 1.9 Å apart.", "This is the lowest state found from nine collinear starts. The list's distances and energies, per Cu or Au atom, are from rougher runs with fewer k-points, on the structure to which parallel spins first relaxed. With the two compared states relaxed and with the full k-points, this state lies 26 meV per Cu or Au atom below parallel spins. The list leaves out further states, from +14.4 up.", "This order ends lower than in the list, after a relaxation that strains the crystal by up to 9.7% and shifts atoms by up to 0.33 Å.", "Parallel spins gain 177 meV per Cu or Au atom by a distortion that changes the crystal's symmetry, to which an opposed order led, and the comparison allows for that.", "Without a U, the gap in r²SCAN of a compound with moments on an open d shell can be several times too narrow."]}}